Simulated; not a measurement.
{"formula": "Sc2AgAu", "space_group": "P4/mmm", "property": "electric field gradients and quadrupole couplings", "method": {"name": "r²SCAN", "program": "dft", "known_error": "These runs use's own PAW data, which differ from the ground state's."}, "notes": ["The gradients are for atoms at rest. Vzz is the tensor's principal value of largest size. A coupling is the size of eQVzz/h, for the isotope's tabulated quadrupole moment Q (Stone, IAEA, INDC(NDS)-0833, 2021).", "Spin–orbit coupling is left out, which can move the gradients at and beside Au. In our tests it moved some heavy elements' by next to nothing, and Bi's in Bi₂Se₃ by over half."], "caution": "Some of these results are doubtful; see the notes after them.", "values": {"sites": {"Sc": {"Vzz_1e21_V_per_m2": 0.63, "asymmetry": 0.95, "isotope": "45Sc", "quadrupole_coupling_size_MHz": 3.35, "highest_NQR_line_MHz": 0.647}, "Ag": {"Vzz_1e21_V_per_m2": -2.25, "asymmetry": 0.0}, "Au": {"Vzz_1e21_V_per_m2": 6.56, "asymmetry": 0.0, "Vzz_axis": "along c", "isotope": "197Au", "quadrupole_coupling_size_MHz": 86.8, "highest_NQR_line_MHz": 43.4}}}, "structure": {"cell": {"a": 4.793, "c": 3.408}, "sites": [["Sc", "2e", 0, 0.5, 0.5], ["Ag", "1a", 0, 0, 0], ["Au", "1c", 0.5, 0.5, 0]], "relaxed_in": "r²SCAN", "starting_structure": "a calculated one from the Open Quantum Materials Database"}, "ground_state": {"method": "r²SCAN", "program": "dft", "energy_above_hull_meV_per_atom": 18, "magnetic_order": "none"}, "notes_on_the_results": {"notes": ["By Löwdin's projections in the DFT code, Au's d orbitals hold 9.59 electrons, and dxy + dx²−y² − (dxz + dyz)/2 − dz² is −0.01, with z along the axis of Vzz. These counts move charge from anions to cations, so they compare only between sites with like neighbours, and to about 0.03 electron. A positive imbalance makes Vzz more positive, but uneven p orbitals, which aren't counted, often outweigh it.", "The gradient at Au is less sure than the known error says. Those of linear gold(I) were 11 to 38% too small, and those of square-planar gold(III) up to 1.9 mm/s off, most of all where the measured one is near zero.", "At Sc and Ag, a coarser mesh of k-points may change the gradient by up to a quarter, or by 0.04 × 10²¹ V/m² where it is small.", "Where the asymmetry is near 1, Vzz's sign and axis say little."]}, "run_times": {"this_property": ["r²SCAN single point with electric field gradients (4 atoms, 12,716 k-points): 2.4 min on 4 vCPUs (Intel Xeon).", "r²SCAN single point with electric field gradients on a coarser k-mesh as a check (4 atoms, 4,896 k-points): 18 s on 4 vCPUs (AMD EPYC).", "r²SCAN single point (4 atoms, 2,548 k-points): 15 s on 4 vCPUs (AMD EPYC).", "Together these used 12 vCPU-minutes."]}}